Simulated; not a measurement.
{"material": "amorphous SiO₂/largely crystalline HfO₂ with an oxide layer of 50% Ge and 50% Nb", "family": "dipole layers between amorphous silica and largely crystalline hafnia", "design": {"dopant": "Nb", "codopant": "Ge", "share": 50}, "added_cations_1e14_per_cm2": {"Ge": 3.63, "Nb": 3.63}, "method": "Learned potentials made this structure. NEP89 quenched the two films, and PET-MAD relaxed them, and then, with every mass set to 25 u, melted the middle of the stack at 5000 K, held it at 3200 K for 4.5 ps, cooled it to 1400 K in 9 ps and then to 100 K, and relaxed it. r²SCAN at 500 eV (PAW, Γ point, dipole correction) then relaxed it for up to 12 steps, towards 0.12 eV/Å. Atoms tagged 0 stayed where the potentials put them, and those tagged 2 moved as one body. The undoped stacks' and crystalline oxides' values were calculated beforehand in the DFT code, with the same PAW files. A threshold shift is the vacuum step of a blank, which is the same stack with a layer of HfO₂, less this stack's.", "check_against_measurements": "This method missed its check: for six elements, differences between mean shifts were 0.32 V off, where 0.25 was allowed and predicting no change gives 0.44. That supports a large change's direction, and not its size. The other quantities are unchecked. No measured shift was compared for Ge. No measured shift was compared for Nb.", "limits": "There is no silicon channel, gate metal or fixed charge, and the layer was put at the interface by hand. The potentials have no explicit long-range electrostatics. PET-MAD's energies favour large dipoles more than r²SCAN's do, so it probably exaggerates differences between layers. The slab's free faces can set its gap. The melt's height is fixed by an assumed volume for each oxide, which the added thickness mostly repeats.", "note": "This is one small glass. Its step scatters from glass to glass by 0.6 to 1.2 V, depending on the layer, so only the mean of many is a prediction. A state's shares are as the DFT code divides it among the atoms, and another division would give other shares.", "zero_of_the_shifts": "The blank only adds HfO₂ to HfO₂, which should shift nothing, yet its vacuum step lies 0.26 ± 0.05 V from that of the stack with no layer, for an unknown cause. So the zero of these shifts is unsure by about that much, and those from the blank were mostly more negative than the measured ones. This layer's mean shift is negative from the blank and positive from the stack with no layer, so the calculation doesn't show which way it moves a threshold.", "threshold_shift_of_all_cells_V": {"mean": -0.135, "standard_error": 0.064, "cells": 125, "mean_from_the_stack_with_no_layer": 0.124}, "r2SCAN": {"vacuum_step_hafnia_less_silica_eV": -1.514, "slab_gap_eV": 3.416, "highest_filled_state_shares": {"O": 0.96, "Si": 0.01, "Hf": 0.02, "Nb": 0.01, "Ge": 0.0}, "lowest_empty_state_shares": {"O": 0.29, "Si": 0.0, "Hf": 0.03, "Nb": 0.64, "Ge": 0.03}, "threshold_shift_V": 0.967, "largest_force_left_eV_per_angstrom": 0.086, "dopants": {"Ge": {"effective_coordination_number": 3.94, "oxygen_bond_angstrom": 1.758, "share_of_its_oxygens_on_Si": 0.14, "share_of_its_oxygens_on_Hf": 0.43}, "Nb": {"effective_coordination_number": 4.81, "oxygen_bond_angstrom": 1.925, "share_of_its_oxygens_on_Si": 0.32, "share_of_its_oxygens_on_Hf": 0.37}}, "Si_O_Si_bridges": 44, "oxygens_on_one_Si": 8, "O_O_bonds": 0}, "structure_from_the_learned_potentials": {"cell_angstrom": [10.5, 10.5, 30.0], "elements": "O O Si Si O O O O O Si O O O Si Si Si O O Si O Si O O Si O Si O Si O O O O O O O Si Si O Si O Si Si Si O O O Si Si O Si O O O O Si O O Si O O O O O O Si O O O O O Si O Hf O O O O Hf Hf Hf O O O O O Hf O Hf O Hf O O O O Hf Hf O O Hf O O O Hf Hf Hf O O O O Hf O O Hf O O Hf Hf O O O O O O O O Hf O Hf O O O O Hf O O O Hf Hf O Hf O O Hf O O O O O Nb O O Nb O O O Ge O Nb O O Ge O O O Nb O Ge Ge O O", "tags": "01011100010100111110101100111011011000000010000101000001101110110101001122121222111121212111222212121112122211222112112212211112111212212221121211111111111111111111111111", "positions_angstrom": [[4.548, 9.423, 6.489], [9.797, 3.49, 9.567], [1.286, 8.733, 9.099], [0.327, 2.294, 10.008], [3.325, 2.234, 13.843], [3.867, 0.087, 10.413], [8.358, 1.677, 8.66], [8.595, 7.397, 7.953], [8.01, 4.345, 7.765], [3.901, 6.37, 10.4], [7.079, 8.586, 6.0], [10.115, 1.091, 10.837], [4.397, 6.359, 8.876], [4.321, 5.8, 7.38], [3.982, 9.347, 11.464], [3.051, 9.382, 14.245], [9.179, 9.039, 10.129], [7.684, 5.089, 12.245], [9.095, 5.881, 11.873], [0.946, 1.65, 8.642], [9.372, 7.564, 9.38], [2.76, 8.645, 8.411], [5.976, 1.424, 9.901], [3.842, 3.275, 12.729], [8.089, 6.135, 5.774], [7.242, 4.876, 6.42], [10.092, 9.621, 12.539], [4.348, 1.594, 9.993], [0.85, 2.203, 15.826], [6.336, 0.711, 5.518], [2.201, 0.038, 14.923], [2.465, 5.596, 10.525], [6.229, 2.314, 7.557], [3.656, 7.908, 10.808], [2.629, 4.389, 12.709], [0.662, 1.818, 7.031], [0.393, 9.435, 6.424], [3.767, 2.085, 8.492], [6.037, 2.273, 5.959], [2.039, 2.406, 6.455], [8.977, 3.139, 8.229], [6.831, 1.205, 8.558], [10.227, 9.984, 10.983], [0.237, 0.528, 6.125], [6.647, 10.227, 7.937], [4.456, 2.57, 5.819], [3.451, 2.866, 7.074], [9.343, 8.6, 13.523], [1.895, 8.942, 5.982], [1.578, 4.613, 11.49], [9.952, 2.892, 6.946], [6.951, 3.549, 5.448], [3.434, 4.455, 7.356], [9.718, 8.455, 5.831], [8.378, 7.651, 6.366], [4.064, 2.612, 11.232], [1.407, 3.114, 10.859], [3.227, 8.516, 6.837], [5.441, 9.149, 12.193], [8.215, 10.134, 16.605], [2.907, 9.551, 12.65], [3.613, 6.975, 6.51], [5.274, 4.035, 13.109], [5.167, 5.737, 11.204], [6.135, 9.835, 6.439], [8.79, 6.447, 10.384], [0.512, 7.299, 9.275], [7.813, 9.14, 13.698], [0.296, 9.447, 8.037], [5.799, 5.492, 6.814], [6.064, 5.326, 12.493], [1.219, 9.569, 10.463], [1.503, 0.138, 23.022], [5.338, 8.892, 22.543], [9.001, 5.398, 18.55], [0.135, 0.141, 24.495], [1.401, 6.793, 20.846], [9.34, 1.887, 24.123], [1.502, 7.138, 23.021], [9.34, 8.886, 24.125], [6.754, 3.964, 16.964], [9.118, 0.506, 20.173], [4.829, 3.458, 18.684], [6.332, 8.073, 15.817], [5.383, 7.14, 24.501], [7.831, 7.06, 19.147], [8.195, 0.137, 24.551], [5.004, 5.306, 20.439], [2.615, 1.888, 22.739], [10.387, 5.291, 20.422], [0.974, 1.963, 18.718], [4.771, 2.345, 15.857], [0.136, 7.14, 24.496], [8.195, 3.638, 24.55], [4.088, 8.886, 24.126], [6.752, 7.138, 23.027], [8.325, 9.033, 19.237], [0.088, 5.393, 22.538], [2.216, 0.083, 18.921], [7.863, 1.888, 22.739], [3.824, 8.18, 17.19], [0.929, 4.889, 18.696], [7.551, 3.76, 18.872], [1.503, 3.638, 23.022], [5.36, 8.782, 20.442], [8.194, 7.137, 24.552], [5.384, 0.139, 24.5], [7.864, 5.389, 22.738], [3.565, 9.253, 19.592], [5.19, 2.063, 20.424], [7.866, 8.887, 22.739], [5.384, 3.639, 24.502], [4.087, 5.387, 24.128], [3.875, 3.713, 20.902], [1.231, 3.631, 20.875], [4.088, 1.886, 24.128], [7.718, 0.328, 18.444], [6.107, 0.131, 20.847], [0.088, 8.892, 22.539], [5.337, 5.392, 22.544], [6.704, 7.25, 20.93], [0.135, 3.639, 24.494], [2.942, 3.638, 24.55], [5.986, 6.642, 13.489], [0.239, 10.356, 17.324], [10.365, 1.993, 20.508], [6.482, 3.699, 20.883], [6.752, 0.137, 23.028], [3.341, 1.538, 19.756], [9.147, 3.593, 20.329], [8.924, 2.084, 17.808], [2.943, 0.137, 24.55], [2.627, 7.352, 19.389], [0.088, 1.892, 22.537], [2.616, 8.888, 22.735], [1.096, 0.194, 20.85], [9.339, 5.387, 24.124], [6.751, 3.638, 23.027], [5.336, 1.893, 22.543], [2.663, 3.564, 19.156], [6.008, 7.946, 18.623], [2.942, 7.137, 24.549], [10.069, 9.118, 20.436], [2.615, 5.388, 22.737], [0.065, 5.137, 11.874], [1.737, 6.807, 17.108], [10.247, 4.987, 15.814], [2.713, 7.796, 14.624], [0.01, 5.882, 17.236], [6.526, 5.479, 19.079], [4.201, 5.559, 15.951], [2.808, 1.755, 15.703], [1.036, 8.764, 19.133], [10.114, 8.659, 14.945], [5.821, 10.364, 17.811], [3.178, 6.952, 16.081], [4.113, 7.152, 20.776], [4.902, 3.891, 16.793], [3.432, 5.526, 19.012], [3.007, 0.632, 17.201], [9.621, 9.159, 16.536], [2.841, 3.344, 17.088], [9.406, 7.583, 17.335], [9.264, 7.101, 12.94], [6.082, 8.473, 13.901], [4.638, 9.542, 14.66], [10.494, 1.652, 17.197], [5.494, 8.802, 17.152], [9.386, 7.107, 20.493], [6.77, 1.934, 19.119]]}, "structure_after_r2SCAN": {"cell_angstrom": [10.5, 10.5, 30.0], "elements": "O O Si Si O O O O O Si O O O Si Si Si O O Si O Si O O Si O Si O Si O O O O O O O Si Si O Si O Si Si Si O O O Si Si O Si O O O O Si O O Si O O O O O O Si O O O O O Si O Hf O O O O Hf Hf Hf O O O O O Hf O Hf O Hf O O O O Hf Hf O O Hf O O O Hf Hf Hf O O O O Hf O O Hf O O Hf Hf O O O O O O O O Hf O Hf O O O O Hf O O O Hf Hf O Hf O O Hf O O O O O Nb O O Nb O O O Ge O Nb O O Ge O O O Nb O Ge Ge O O", "tags": "01011100010100111110101100111011011000000010000101000001101110110101001122121222111121212111222212121112122211222112112212211112111212212221121211111111111111111111111111", "positions_angstrom": [[4.548, 9.423, 6.489], [9.797, 3.484, 9.568], [1.286, 8.733, 9.099], [0.328, 2.29, 10.009], [3.405, 2.21, 13.845], [3.9, 0.073, 10.406], [8.358, 1.677, 8.66], [8.595, 7.397, 7.953], [8.01, 4.345, 7.765], [3.92, 6.363, 10.405], [7.079, 8.586, 6.0], [10.116, 1.086, 10.836], [4.397, 6.359, 8.876], [4.321, 5.8, 7.38], [4.022, 9.335, 11.458], [3.136, 9.389, 14.244], [9.189, 9.032, 10.138], [7.713, 5.078, 12.241], [9.126, 5.869, 11.876], [0.946, 1.65, 8.642], [9.375, 7.56, 9.384], [2.76, 8.645, 8.411], [5.984, 1.43, 9.9], [3.882, 3.258, 12.724], [8.089, 6.135, 5.774], [7.242, 4.876, 6.42], [10.148, 9.604, 12.537], [4.356, 1.588, 9.987], [0.979, 2.217, 15.848], [6.336, 0.711, 5.518], [2.284, 0.027, 14.947], [2.492, 5.577, 10.54], [6.229, 2.314, 7.557], [3.666, 7.9, 10.81], [2.65, 4.35, 12.718], [0.662, 1.818, 7.031], [0.393, 9.435, 6.424], [3.767, 2.085, 8.492], [6.037, 2.273, 5.959], [2.039, 2.406, 6.455], [8.977, 3.139, 8.229], [6.831, 1.205, 8.558], [10.244, 9.98, 10.983], [0.237, 0.528, 6.125], [6.647, 10.227, 7.937], [4.456, 2.57, 5.819], [3.451, 2.866, 7.074], [9.411, 8.585, 13.527], [1.895, 8.942, 5.982], [1.604, 4.59, 11.497], [9.952, 2.892, 6.946], [6.951, 3.549, 5.448], [3.434, 4.455, 7.356], [9.718, 8.455, 5.831], [8.378, 7.651, 6.366], [4.076, 2.604, 11.224], [1.419, 3.1, 10.856], [3.227, 8.516, 6.837], [5.488, 9.124, 12.174], [8.334, 10.152, 16.599], [2.961, 9.553, 12.653], [3.613, 6.975, 6.51], [5.307, 4.031, 13.093], [5.194, 5.739, 11.2], [6.135, 9.835, 6.439], [8.809, 6.44, 10.392], [0.512, 7.299, 9.275], [7.886, 9.138, 13.708], [0.296, 9.447, 8.037], [5.799, 5.492, 6.814], [6.096, 5.327, 12.486], [1.234, 9.574, 10.457], [1.592, 0.15, 23.03], [5.427, 8.904, 22.551], [9.107, 5.404, 18.552], [0.224, 0.154, 24.503], [1.502, 6.799, 20.855], [9.429, 1.9, 24.13], [1.591, 7.15, 23.029], [9.429, 8.898, 24.133], [6.844, 3.968, 16.977], [9.22, 0.516, 20.188], [4.953, 3.468, 18.708], [6.393, 8.07, 15.8], [5.472, 7.153, 24.509], [7.944, 7.075, 19.145], [8.284, 0.15, 24.559], [5.111, 5.318, 20.448], [2.704, 1.9, 22.747], [10.486, 5.306, 20.43], [1.076, 1.972, 18.727], [4.866, 2.344, 15.858], [0.224, 7.153, 24.504], [8.284, 3.65, 24.557], [4.176, 8.899, 24.134], [6.84, 7.15, 23.035], [8.456, 9.044, 19.217], [0.177, 5.406, 22.546], [2.322, 0.089, 18.924], [7.952, 1.9, 22.747], [3.923, 8.178, 17.2], [1.043, 4.925, 18.721], [7.651, 3.765, 18.884], [1.592, 3.65, 23.03], [5.451, 8.788, 20.446], [8.283, 7.149, 24.56], [5.472, 0.152, 24.508], [7.953, 5.401, 22.746], [3.667, 9.254, 19.58], [5.294, 2.07, 20.423], [7.954, 8.899, 22.747], [5.472, 3.652, 24.509], [4.176, 5.4, 24.135], [3.979, 3.725, 20.912], [1.328, 3.637, 20.888], [4.177, 1.899, 24.136], [7.825, 0.336, 18.438], [6.204, 0.134, 20.849], [0.177, 8.904, 22.547], [5.426, 5.405, 22.552], [6.8, 7.272, 20.934], [0.224, 3.651, 24.502], [3.031, 3.651, 24.557], [6.036, 6.644, 13.474], [0.352, 10.367, 17.324], [10.466, 2.001, 20.516], [6.583, 3.708, 20.896], [6.841, 0.149, 23.036], [3.453, 1.547, 19.74], [9.255, 3.603, 20.334], [9.034, 2.093, 17.81], [3.032, 0.15, 24.558], [2.726, 7.348, 19.39], [0.177, 1.905, 22.545], [2.705, 8.9, 22.743], [1.199, 0.209, 20.854], [9.428, 5.4, 24.132], [6.84, 3.65, 23.035], [5.425, 1.905, 22.551], [2.768, 3.58, 19.175], [6.121, 7.966, 18.621], [3.031, 7.15, 24.557], [10.173, 9.126, 20.437], [2.704, 5.4, 22.745], [0.093, 5.12, 11.88], [1.839, 6.802, 17.099], [10.359, 4.95, 15.843], [2.825, 7.799, 14.62], [0.108, 5.887, 17.234], [6.644, 5.492, 19.103], [4.288, 5.555, 15.953], [2.916, 1.742, 15.714], [1.133, 8.764, 19.14], [10.204, 8.638, 14.939], [5.932, 10.38, 17.793], [3.282, 6.957, 16.081], [4.205, 7.163, 20.778], [4.998, 3.889, 16.807], [3.552, 5.53, 19.01], [3.127, 0.62, 17.206], [9.733, 9.168, 16.532], [2.967, 3.337, 17.119], [9.505, 7.589, 17.322], [9.315, 7.085, 12.944], [6.152, 8.478, 13.883], [4.723, 9.568, 14.644], [10.604, 1.663, 17.205], [5.59, 8.814, 17.149], [9.478, 7.12, 20.508], [6.884, 1.939, 19.128]]}, "run_times": ["melt and quench of 2 cells with the learned potential PET-MAD, 64 runs (170 atoms): 2,487 to 5,472 s each on 4 vCPUs (AMD EPYC, Intel Xeon).", "r²SCAN relaxation, 128 runs (170 atoms): 121 to 1,749 s each on 16 vCPUs (AMD EPYC, Intel Xeon).", "HSE06 single point, 4 runs (170 atoms): 461 to 986 s each on 16 vCPUs (AMD EPYC, Intel Xeon)."]}